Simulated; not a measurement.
{"formula": "Ti3BO", "space_group": "Cmcm", "property": "relaxed structure and formation energy", "method": {"name": "r²SCAN", "program": "dft", "known_error": "On compounds other than oxides and halides in our tests, it missed measured formation enthalpies by 0.06 eV per atom and volumes by 1.6% on average. Its competing phases and elements may have used any of our builds. Put on one zero, their energies agreed within 0.13 meV per atom in nine of ten, but about one magnetic run in fifty ended in another state."}, "notes": ["A learned potential took the relaxation's first steps, and DFT finished it. No distortion of lower symmetry was looked for, except any that an order of spins or orbitals brings, so the crystal may be unstable against one.", "The hull is built from a list of measured and predicted phases of these elements, in the same method. Most of those were relaxed by a learned potential and then loosely by DFT, which in a few left the potential's cell as it was.", "In our tests the cohesive energies of 22 transition metals missed by 0.4 eV per atom on average, and a compound carries its elements' errors in proportion.", "The states at the Fermi level are averaged over about 0.1 eV.", "A label such as Ti1 counts that element's sites, in the structure's order.", "Our list of phases has no other structure of this formula, so none was compared."], "values": {"formation_energy_eV_per_atom": -1.531, "energy_above_hull_meV_per_atom": 18, "cohesive_energy_eV_per_atom": 6.15, "band_gap_eV": 0.0, "states_at_fermi_level_per_eV_per_atom": 0.62, "unenhanced_sommerfeld_coefficient_mJ_per_K2_per_mol_of_atoms": 1.47, "density_g_per_cm3": 4.94, "volume_Å3_per_atom": 11.47, "magnetic_order": "none", "dimensions_of_bonding": 3, "is_polar": false, "nearest_neighbours_Å": {"Ti–O": 2.02, "Ti–B": 2.24}, "neighbours": {"Ti1": "2 O at 2.02 Å (136° apart), 2 B at 2.24 Å and 12 Ti at 2.89 to 3.13 Å", "Ti2": "2 O at 2.13 Å (93° apart), 3 B (2 at 2.39 and 1 at 2.56 Å) and 11 Ti at 2.79 to 3.13 Å", "B": "8 Ti (2 at 2.24, 4 at 2.39 and 2 at 2.56 Å)", "O": "6 Ti (2 at 2.02 and 4 at 2.13 Å)"}, "lowest_mixture_of_other_formulas": [{"formula": "Ti2O", "space_group": "Pnnm", "share_of_atoms": 0.6, "formation_energy_eV_per_atom": -1.986, "structure_is_by_analogy": true}, {"formula": "TiB", "space_group": "Pnma", "share_of_atoms": 0.4, "formation_energy_eV_per_atom": -0.893, "structure_is_from": "the Materials Project"}], "energy_above_that_mixture_meV_per_atom": 18}, "structure": {"cell": {"a": 3.086, "b": 9.886, "c": 7.517}, "sites": [["Ti", "4c", 0, 0.0759, 0.25], ["Ti", "8f", 0, 0.3592, 0.0644], ["B", "4c", 0, 0.7406, 0.25], ["O", "4a", 0, 0, 0]], "relaxed_in": "r²SCAN", "before_relaxation": {"source": "a calculated one from the Alexandria database", "space_group": "Cmcm", "cell": {"a": 3.097, "b": 9.935, "c": 7.544}, "sites": [["Ti", "4c", 0, 0.0767, 0.25], ["Ti", "8f", 0, 0.3585, 0.065], ["B", "4c", 0, 0.7404, 0.25], ["O", "4a", 0, 0, 0]]}}, "notes_on_the_results": {"notes": ["The formation energy is relative to ω-Ti (lower in r²SCAN than its usual form), α-rhombohedral B and O₂ molecules.", "The relaxed crystal is itself among the listed phases, one built by analogy with a form of Ti₃GaO.", "No lower state came from starting with parallel or opposed spins."]}, "run_times": {"relaxation_and_ground_state": ["The learned potential PET-MAD, first guess at the structure, which DFT may not use (10 atoms): 19 s on 4 vCPUs (AMD EPYC).", "r²SCAN single point, 8 runs (10 atoms): from 9 s (288 k-points, light settings) to 36 s (288 k-points, spin-polarised, light settings) on 4 vCPUs (Intel Xeon), summing to 2.9 min.", "r²SCAN single point, 3 runs (spin-polarised, light settings): from 9 s (10 atoms, 288 k-points) to 22 s (20 atoms, 144 k-points) on 16 vCPUs (Intel Xeon), summing to 46 s.", "r²SCAN relaxation (10 atoms, 320 k-points, 5 steps): 13 s on 16 vCPUs (Intel Xeon).", "r²SCAN single point with band energies (10 atoms, 432 k-points, bands at 318 k-points): 6 s on 16 vCPUs (Intel Xeon).", "Together these used 30 vCPU-minutes."]}}